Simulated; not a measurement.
{"formula": "Hg2CrF8", "space_group": "C2/m", "property": "relaxed structure and formation energy", "method": {"name": "r²SCAN+U+rVV10 (U = 1 eV on Cr)", "program": "our DFT code", "known_error": "On oxides and halides with a U in our tests, it missed measured formation enthalpies by 0.03 eV per atom and volumes by 2% on average; but in 131 F-rich crystals, r²SCAN+rVV10, mostly without a U, made every volume smaller than the measured one, by 6% on average. Its competing phases and elements may have used any of our builds. Put on one zero, their energies agreed within 0.13 meV per atom in nine of ten, but about one magnetic run in fifty ended in another state."}, "notes": ["A learned potential took the relaxation's first steps, and DFT finished it. No distortion of lower symmetry was looked for, except any that an order of spins or orbitals brings, so the crystal may be unstable against one.", "The values with spin–orbit coupling rest on a further run, with no atom moved and the spins started along c. All the others leave it out. In our tests on six compounds, our DFT code and VASP differed by 0.01 eV per atom on average in the coupling's effect on the formation energy.", "The hull is built from a list of measured and predicted phases of these elements, in the same method. Most of those were relaxed by a learned potential and then loosely by DFT, which in a few left the potential's cell as it was.", "The energies of the metals with a U, and of O₂, F₂ and Cl₂, each have a shift that is fitted to measured formation enthalpies.", "In our tests on fluorides of Cr and Co, the method favoured the metal's higher valence by about 0.2 eV per metal atom, which bears on the energy above the hull.", "A label such as F1 counts that element's sites, in the structure's order.", "The formation energy is relative to solid Hg, Cr's fitted energy and F₂'s fitted energy.", "Our list of phases has no other structure of this formula, so none was compared.", "In our tests on five chlorides and bromides, the gap in r²SCAN with a U was up to 1.5 eV too narrow. We have tested no fluoride, whose gap may be several eV too narrow.", "r²SCAN+U+rVV10 can choose the wrong magnetic order, or give one to a crystal that really has none."], "caution": "Some of these results are doubtful; see the notes after them.", "values": {"formation_energy_eV_per_atom": -2.057, "energy_above_hull_meV_per_atom": 33, "band_gap_eV": 1.09, "gap_is_direct": false, "least_direct_gap_eV": 1.16, "density_g_per_cm3": 6.59, "volume_Å3_per_atom": 13.87, "magnetic_order": "ferromagnetic", "kind_of_order_is_decided_in_this_method": false, "net_moment_μB_per_formula_unit": 2.0, "formation_energy_with_spin_orbit_eV_per_atom": -2.044, "band_gap_with_spin_orbit_eV": 1.03, "dimensions_of_bonding": 3, "is_polar": false, "nearest_neighbours_Å": {"Cr–F": 1.81, "Hg–F": 2.19}, "neighbours": {"Hg": "6 F at 2.19 to 2.42 Å [2 more F at 2.85 Å]", "Cr": "6 F (4 at 1.81 and 2 at 1.87 Å) [CrF₆ octahedron, angles 87 to 93°]", "F1": "1 Cr at 1.87 Å and 1 Hg at 2.19 Å (Cr–F–Hg 108°)", "F2": "3 Hg (1 at 2.24, 1 at 2.30 and 1 at 2.37 Å)", "F3": "1 Cr at 1.81 Å and 1 Hg at 2.42 Å (Cr–F–Hg 146°)"}, "shortest_distances_of_other_pairs_Å": {"Hg–Cr": 3.28, "Hg–Hg": 3.56}, "lowest_mixture_of_other_formulas": [{"formula": "HgCrF6", "space_group": "R-3", "share_of_atoms": 0.727, "formation_energy_eV_per_atom": -2.257, "structure_is_from": "the Materials Project"}, {"formula": "HgF2", "space_group": "Pnma", "share_of_atoms": 0.273, "formation_energy_eV_per_atom": -1.643, "structure_is_from": "the Materials Project"}], "energy_above_that_mixture_meV_per_atom": 33}, "structure": {"cell": {"a": 9.321, "b": 7.266, "c": 4.536, "beta": 96.82}, "sites": [["Hg", "4i", 0.3492, 0, 0.2076], ["Cr", "2a", 0, 0, 0], ["F", "4i", 0.1316, 0, 0.344], ["F", "4i", 0.4084, 0, 0.7305], ["F", "8j", 0.113, 0.174, 0.8608]], "relaxed_in": "r²SCAN+U+rVV10 (U = 1 eV on Cr)", "before_relaxation": {"source": "a calculated one from the Alexandria database", "space_group": "C2/m", "cell": {"a": 9.525, "b": 7.501, "c": 4.839, "beta": 92.01}, "sites": [["Hg", "4i", 0.3587, 0, 0.2364], ["Cr", "2a", 0, 0, 0], ["F", "4i", 0.1358, 0, 0.3049], ["F", "4i", 0.4127, 0, 0.744], ["F", "8j", 0.1064, 0.172, 0.8366]]}}, "notes_on_the_results": {"notes": ["Another state ties with parallel spins, which are shown by convention.", "Through its 6 F, Hg shares edges with 2 Hg, and corners with 2 Hg (Hg–F–Hg 153°) and 3 Cr. Through its 6 F, Cr shares corners with 6 Hg.", "The HgF₂ in the mixture lies 8 meV per atom below a measured form, which is in space group Fm-3m (COD 1010580).", "The magnetic order is undecided, since the lowest states are too close to rank with confidence.", "The gap depends on the order: in r²SCAN+U+rVV10 and on the same k-points, another state, with opposed spins and no net moment, has a gap that is 0.10 eV wider.", "Occupations of the d shells' natural orbitals, out of 1 for each spin, with U = 1 eV on Cr: Cr, majority 0.96 × 2, 0.36, 0.31, 0.29 and minority 0.29, 0.27, 0.19, 0.14 × 2.", "The electrons with a U may settle in several states, and this is the lowest that a search found in this cell.", "The band gap is indirect, from a point near k = (0.19, 0.28, −0.35) to the zone-boundary point k = (1, 0, 0). Both edges of the gap belong to the majority spin. The least direct gap within one spin lies at the zone-boundary point k = (1, 0, 0). Here k is in the reciprocal axes of the conventional cell."]}, "run_times": {"relaxation_and_ground_state": ["The learned potential PET-OMat, first guess at the structure, which DFT may not use (11 atoms): 9 s on 4 vCPUs (Intel Xeon).", "Our DFT code, r²SCAN+U+rVV10 single point, 6 runs (11 atoms): from 10 s (64 k-points, light settings) to 22 s (64 k-points, spin-polarised, light settings) on 4 vCPUs (Intel Xeon), summing to 96 s.", "Our DFT code, r²SCAN+U+rVV10 single point, 12 runs (spin-polarised, light settings): from 9 s (22 atoms, 32 k-points) to 27 s (22 atoms, 98 k-points) on 16 vCPUs (Intel Xeon), summing to 3.0 min.", "Our DFT code, r²SCAN+U+rVV10 search for the lowest filling of the orbitals, 2 runs (11 atoms, 16 k-points, spin-polarised, light settings): 25 to 79 s each on 4 vCPUs (Intel Xeon).", "Our DFT code, r²SCAN+U+rVV10 relaxation, 6 runs (spin-polarised): from 9 s (11 atoms, 64 k-points, 2 steps) to 68 s (22 atoms, 128 k-points, 2 steps) on 16 vCPUs (Intel Xeon), summing to 3.4 min.", "Our DFT code, r²SCAN+U+rVV10 single point with band energies, 3 runs (11 atoms, 256 k-points, spin-polarised): from 14 s (bands at 35 k-points) to 23 s (bands at 131 k-points) on 16 vCPUs (Intel Xeon), summing to 53 s.", "Our DFT code, r²SCAN+U+rVV10 single point with band energies (11 atoms, 48 k-points, bands at 19 k-points, spin-polarised): 21 s on 4 vCPUs (Intel Xeon).", "Our DFT code, r²SCAN+U+rVV10+SOC single point with band energies (11 atoms, 48 k-points, bands at 19 k-points): 16 s on 16 vCPUs (Intel Xeon).", "Together these used 2.3 vCPU-hours."]}}